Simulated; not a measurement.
{"series": "Loss of NHEt from MCl3(NHEt) as a radical, in the gas", "what_changes": "the central atom, M", "about": "These values are gathered from the members' own records, and the series may have further members that aren't given here. A pair of members is compared in the methods that have both. The methods disagree on it if two put it in opposite orders, each by more than any stated margin, and it's otherwise too close to tell if one is within that margin. Signs are counted likewise. A percentage is null where the mean size is within the margin. Agreement between methods doesn't show that they're right.", "quantities": [{"quantity": "the reaction's enthalpy at 298 K, in kJ/mol", "methods_and_checks": [{"for": ["TiCl3(NHEt)", "ZrCl3(NHEt)", "HfCl3(NHEt)"], "about": "Single points, in Gaussian bases, on PBE0-D3(BJ) structures, with shared vibrational and spin–orbit terms. CCSD(T) is in a triple-zeta basis, with MP2's correction to quadruple zeta. A member may never have been made. The check that follows covers only the members that are marked as within it. On 30 measured transition metals' bond enthalpies (nearly all to F, Cl or methyl, and none of them to Zr or Hf), ωB97M-V is off by a mean of 18 kJ/mol (4.8%), and passes the marks that were set beforehand."}, {"for": ["SiCl3(NHEt)", "GeCl3(NHEt)", "SnCl3(NHEt)"], "about": "Single points, in Gaussian bases, on PBE0-D3(BJ) structures, with shared vibrational and spin–orbit terms. CCSD(T) is in a triple-zeta basis, with MP2's correction to quadruple zeta. A member may never have been made. The check that follows covers only the members that are marked as within it. On 36 measured main-group bond enthalpies (nearly all to H, halogens or alkyls, and none of them to Ga or In), ωB97M-V is off by a mean of 10 kJ/mol (3.1%), and passes the marks that were set beforehand."}], "members": [{"member": "TiCl3(NHEt)", "note": "ωB97M-V's reaction energy is 35 kJ/mol below CCSD(T)'s 345 (both electronic), so the main value is unsure.", "ωB97M-V": 298.0, "PBE0-D3(BJ)": 306.6, "r²SCAN-D4": 326.4, "ωB97M(2)": 328.8, "CCSD(T)": 333.3}, {"member": "ZrCl3(NHEt)", "ωB97M-V": 392.6, "PBE0-D3(BJ)": 386.1, "r²SCAN-D4": 380.4, "ωB97M(2)": 399.6, "CCSD(T)": 400.2}, {"member": "HfCl3(NHEt)", "ωB97M-V": 421.9, "PBE0-D3(BJ)": 411.6, "r²SCAN-D4": 405.3, "ωB97M(2)": 429.6, "CCSD(T)": 429.8}, {"member": "SiCl3(NHEt)", "ωB97M-V": 439.3, "PBE0-D3(BJ)": 413.5, "r²SCAN-D4": 399.1, "ωB97M(2)": 442.8, "CCSD(T)": 438.2}, {"member": "GeCl3(NHEt)", "ωB97M-V": 322.1, "PBE0-D3(BJ)": 310.0, "r²SCAN-D4": 295.7, "ωB97M(2)": 338.1, "CCSD(T)": 338.4}, {"member": "SnCl3(NHEt)", "ωB97M-V": 271.7, "PBE0-D3(BJ)": 257.0, "r²SCAN-D4": 244.1, "ωB97M(2)": 283.3, "CCSD(T)": 281.4}], "agreement": {"margin": 4.0, "all methods": {"on_each_member's_sign": {"agree": 6, "disagree": 0}, "on_each_pair's_order": {"agree": 13, "disagree": 2}}, "PBE0-D3(BJ) against ωB97M-V": {"on_each_member's_sign": {"agree": 6, "disagree": 0}, "on_each_pair's_order": {"agree": 13, "disagree": 0, "too_close_to_tell": 2}, "mean_difference": -10.1, "mean_absolute_difference_as_percent_of_the_mean_size": 3.6, "mean_absolute_difference_in_changes_between_members_as_percent_of_their_mean_size": 15.5}, "r²SCAN-D4 against ωB97M-V": {"on_each_member's_sign": {"agree": 6, "disagree": 0}, "on_each_pair's_order": {"agree": 13, "disagree": 2}, "mean_difference": -15.8, "mean_absolute_difference_as_percent_of_the_mean_size": 7.1, "mean_absolute_difference_in_changes_between_members_as_percent_of_their_mean_size": 31.2}, "ωB97M(2) against ωB97M-V": {"on_each_member's_sign": {"agree": 6, "disagree": 0}, "on_each_pair's_order": {"agree": 15, "disagree": 0}, "mean_difference": 12.8, "mean_absolute_difference_as_percent_of_the_mean_size": 3.6, "mean_absolute_difference_in_changes_between_members_as_percent_of_their_mean_size": 13.1}, "CCSD(T) against ωB97M-V": {"on_each_member's_sign": {"agree": 6, "disagree": 0}, "on_each_pair's_order": {"agree": 15, "disagree": 0}, "mean_difference": 12.6, "mean_absolute_difference_as_percent_of_the_mean_size": 3.6, "mean_absolute_difference_in_changes_between_members_as_percent_of_their_mean_size": 16.4}}}, {"quantity": "the length of the bond that breaks, in Å", "methods_and_checks": ["Relaxed in PBE0-D3(BJ), in the DFT code. On 33 measured gas-phase bond lengths, PBE0-D3(BJ) is off by a mean of 0.009 Å (0.5%), and passes the marks that were set beforehand."], "members": [{"member": "TiCl3(NHEt)", "PBE0-D3(BJ)": 1.826}, {"member": "ZrCl3(NHEt)", "PBE0-D3(BJ)": 1.974}, {"member": "HfCl3(NHEt)", "PBE0-D3(BJ)": 1.971}, {"member": "SiCl3(NHEt)", "PBE0-D3(BJ)": 1.676}, {"member": "GeCl3(NHEt)", "PBE0-D3(BJ)": 1.793}, {"member": "SnCl3(NHEt)", "PBE0-D3(BJ)": 1.998}]}]}